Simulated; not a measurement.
{"property": "capture of carriers at a defect's level", "host": "3C-SiC", "formula": "SiC", "space_group": "F-43m", "defect": "Rh on a site of Si", "symbol": "Rh_Si", "level": "(+1/0)", "series": ["Capture at the levels of Rh_Si in 3C-SiC", "Capture at the (+1/0) level of Rh_Si in 3C-SiC, alone and with a neighbouring defect", "Capture at the (+1/0) level of defects on a site of Si in 3C-SiC", "Capture at the (+1/0) level of Rh on a group-IV site, in several hosts"], "method": "Every value is calculated by DFT, and not measured, in our plane-wave PAW DFT code. Each is under its method's name: the screened hybrid HSE06; DD-r²SCAN, which is r²SCAN with a share of 1/ε∞ = 0.153 of unscreened exact exchange; the middle-range hybrid HISS; or plain r²SCAN, whose gap is too narrow. The cell has 216 sites, on r²SCAN's lattice, with a shifted 2×2×2 k-mesh and smooth cutoffs centred on 390 eV (HSE06 and HISS) and 450 eV (DD-r²SCAN and r²SCAN). Each charge's start came from a search of many sites, shapes and spins in r²SCAN and HSE06. HSE06 relaxed those starts. To find two states that a downhill path joins, one charge's structure is then given the other charge and relaxed. Each method relaxed both states at those spins, and followed each along the line through the minima, with closed shells kept unpolarised. Lower electronic states were searched for at both minima's structures, and not at the other points. The points take a looser SCF tolerance than the default, which moved a test's energy by under 0.2 meV. Where the carrier leaves its orbital on the defect, the difference of the two curves is extended as a straight line. Levels have Kumagai and Oba's correction (Phys. Rev. B 89, 195205), and count from that method's own band edges. The ions beyond the cell are added, as a second vibration that a point charge displaces, to the relaxation energies, Huang–Rhys factors, light, barriers and cross-sections. Cross-sections follow Alkauskas, Yan and Van de Walle (Phys. Rev. B 90, 075202), on each method's anharmonic curves. All take HSE06's electron–phonon coupling with the bands within 26 meV of the edge, uncorrected for the cell's charge, and a point charge's Sommerfeld factor at HSE06's harmonic mean mass. That analysis is by our own code. There is no spin–orbit coupling, dispersion term, vibrational entropy or narrowing of the gap by vibrations.", "lab_check": {"result": "This kind missed most of the marks that were set before it was compared with measurements. Only its levels passed. The figures are HSE06's, mostly for Si, Ge and GaN, and no gate oxide or silicon nitride was checked.", "levels": "Passed in HSE06 and DD-r²SCAN, and missed in the other two. 55 of 57 were found, and missed by 0.13 eV on average (10% of the gap), and by up to 0.67. DD-r²SCAN's missed by 0.13, HISS's by 0.18 and r²SCAN's by 0.28. Differences within a host missed by 0.14 eV, which is 90% of their mean size, though those over 0.2 eV had the right sign in 93% of pairs. The only three in oxides (Ga₂O₃ and ZnO) were all about 0.4 eV too shallow (34 to 71% of their depth). HSE06's gaps of GaN and AlN are 8% too narrow, and the other hybrids' 5 to 16% too wide. Oxides' gaps may be further off.", "relaxation_energies": "Missed. 20 were too large by 0.17 eV on average (53% of the measured mean), as an offset and not a factor, and the other hybrids' were larger still. In GaN about 0.07 eV of that comes from how the measured ones are defined. Changes within a host were good to 28%, and those over 0.1 eV had the right sign in 96% of pairs. Ten phonon energies were 37% too low, largely as they leave out the ions beyond the cell.", "light": "Missed. All 16 energies were too low, by 0.45 eV on average (17%; DD-r²SCAN's missed by 12% and HISS's by 11%) and by up to 1.3 in ZnO, though changes over 0.2 eV within a host all had the right sign. Ten widths in GaN were within 11% on average, but their order was unreliable.", "cross_sections": "Missed badly. 30 of 44 got a value. The 16 that release under three times their relaxation energy were off by a median factor of 10, and by up to 10⁵. The other 14 were off by a median factor of about 6,000, and by up to 10¹⁰ or more, nearly all too low, as were all 7 at attractive centres.", "barriers": "Missed. The cross-sections' own had a value for only 11, which missed by 0.02 eV on average, or as much as their size. Of the 16 classical barriers on the curves, 8 were under 0.1 eV, and the rest were 0.12 to 2.3 eV. So a high barrier or a small cross-section here doesn't show that the real capture is slow."}, "known_error": "A random sample, of 69 levels of 25 defects, was repeated in HSE06 in a cell about twice as large, at one k-point. In gaps over 2 eV the levels moved by 0.3% of the gap on average, the relaxation energies by 1.5% of their mean and the barriers by 5% of theirs. In narrower gaps those were 1.3%, 7% and 27%, the last mostly in a few cases. Cross-sections typically moved under twofold, but at worst by over 10⁵ (in Ge). By the later, fuller set of those repeats, about one in nine distances between the minima, and one in seven Huang–Rhys factors, moved by 10% or more. Searching 26 crossings in all coordinates changed their barriers by about 20% of their mean, and lowered 5 by over 0.1 eV. In a small cell, VASP's HSE06 repeated 172 sums of the two relaxation energies to 0.3% of their mean in the wider gaps, and to 0.5% in the narrower. In one more it ended in another electronic state, and was 55% higher. A barrier that rests on an extended curve is rough. Searching 47 defects again, with three times the random moves, found a state that was over 0.1 eV lower at 5 of their 154 stable charges (3%), all in oxides.", "definitions": "Q is the mass-weighted distance along the straight line from the higher charge's minimum (x = 0) to the lower's (x = 1). A charge's relaxation energy is its energy at the other's structure above its own minimum. Its phonon energy is from the cell's curvature along Q about that minimum, and its Huang–Rhys factor counts the phonons in its relaxation. A barrier on the curves is the least classical energy at which the two states meet, with the carrier at its band's edge. Tunnelling or a crossing off the line can make a real activation energy far lower, and a repulsive centre's field adds to it. Marcus's is (released − λ)²/4λ, for the mean relaxation energy λ, where the two are within twofold. A capture is inverted if it releases more than the final charge's relaxation energy. Light's energies are vertical ones, between the level and that band's edge. They're given where they lie in the gap and both charges keep the carrier on the defect, and don't show that it glows. A width is at half height, for a Gaussian. It takes one vibration along the line for all those in the cell, and so is narrower than they would give wherever soft and stiff ones both take part. A cross-section is for direct capture by many phonons alone, into one final structure, and is the coefficient over √(3kT/m), with the density-of-states mass. It leaves out capture through excited or hydrogen-like states, other vibrations, Auger capture and light, so a real one can be far larger. The carrier is taken to be in its band, though many oxides trap holes by themselves. A host's atom between the sites, with an empty site beside it, has sometimes just swung aside by about 1 Å, with its bonds whole. A small v is a vacancy.", "notes_with_values_in_HSE06_unless_they_name_another_method": ["Some of these results are doubtful; see the notes after them."], "band_gap_eV": {"HSE06": 2.23, "DD-r²SCAN": 2.6, "HISS": 2.75, "r²SCAN": 1.72}, "level_above_valence_band_eV": {"HSE06": 1.68, "DD-r²SCAN": 1.83, "HISS": 1.9, "r²SCAN": 1.37}, "distance_between_the_minima_u½Å": {"HSE06": 0.73, "DD-r²SCAN": 0.73, "HISS": 0.76, "r²SCAN": 0.67}, "longest_move_of_an_atom_Å": {"HSE06": 0.06, "DD-r²SCAN": 0.06, "HISS": 0.08, "r²SCAN": 0.05}, "part_of_each_relaxation_energy_from_ions_beyond_the_cell_eV": 0.08, "states": [{"charge": 1, "net_spin_μB": 0, "structure_in_HSE06": "One Rh lies on a 4-fold site of Si, with 4 C at 1.97 Å.", "relaxation_energy_eV": {"HSE06": 0.31, "DD-r²SCAN": 0.31, "HISS": 0.34, "r²SCAN": 0.27}, "phonon_energy_meV": {"HSE06": 59, "DD-r²SCAN": 60, "HISS": 61, "r²SCAN": 59}, "Huang_Rhys_factor": {"HSE06": 4.5, "DD-r²SCAN": 4.5, "HISS": 4.9, "r²SCAN": 3.9}}, {"charge": 0, "net_spin_μB": 1, "structure_in_HSE06": "One Rh lies on a 4-fold site of Si, with 4 C at 2.00 Å.", "relaxation_energy_eV": {"HSE06": 0.32, "DD-r²SCAN": 0.3, "HISS": 0.35, "r²SCAN": 0.26}, "phonon_energy_meV": {"HSE06": 62, "DD-r²SCAN": 63, "HISS": 63, "r²SCAN": 60}, "Huang_Rhys_factor": {"HSE06": 4.5, "DD-r²SCAN": 4.2, "HISS": 4.9, "r²SCAN": 3.7}}], "electron_capture": {"reaction": "Rh_Si(+1) + e⁻ → Rh_Si(0)", "centre": "attractive", "energy_released_eV": {"HSE06": 0.55, "DD-r²SCAN": 0.77, "HISS": 0.86, "r²SCAN": 0.35}, "barrier_rests_on_an_extended_curve_in": "HSE06, DD-r²SCAN, HISS and r²SCAN", "barrier_on_the_curves_eV": {"HSE06": 0.04, "r²SCAN": 0.01}, "Marcus's_barrier_eV": {"HSE06": 0.05, "DD-r²SCAN": 0.18, "HISS": 0.19, "r²SCAN": 0.01}, "emitted_light_eV": {"HSE06": 0.23, "DD-r²SCAN": 0.47, "HISS": 0.51, "r²SCAN": 0.09}, "absorbed_light_that_frees_the_carrier_eV": {"HSE06": 0.85, "DD-r²SCAN": 1.08, "HISS": 1.2, "r²SCAN": 0.62}, "direct_multiphonon_cross_section_at_300_K_cm²": {"HSE06": 7.2e-14, "DD-r²SCAN": 1.3e-14, "HISS": 9.4e-15, "r²SCAN": 1.2e-13}, "its_range_among_the_hybrids_in_decades": 0.9, "in_HSE06": {"coupling_eV_per_u½Å": 0.1, "coupling_taken_at": "Rh_Si(0)", "Sommerfeld_factor_at_300_K": 8.8, "coefficient_at_300_K_cm³_per_s": 1.5e-06, "cross_section_cm²": {"150 K": 1.3e-13, "450 K": 5.4e-14}, "its_activation_energy_near_300_K_eV": -0.02}}, "hole_capture": {"reaction": "Rh_Si(0) + h⁺ → Rh_Si(+1)", "centre": "neutral", "energy_released_eV": {"HSE06": 1.68, "DD-r²SCAN": 1.83, "HISS": 1.9, "r²SCAN": 1.37}, "Marcus's_barrier_eV": {"HSE06": 1.51, "DD-r²SCAN": 1.89, "HISS": 1.76, "r²SCAN": 1.14}, "emitted_light_eV": {"HSE06": 1.37, "DD-r²SCAN": 1.52, "HISS": 1.56, "r²SCAN": 1.1}, "its_width_at_0_K_eV": {"HSE06": 0.36, "DD-r²SCAN": 0.36, "HISS": 0.37, "r²SCAN": 0.34}, "absorbed_light_that_frees_the_carrier_eV": {"HSE06": 1.99, "DD-r²SCAN": 2.13, "HISS": 2.24, "r²SCAN": 1.63}, "doubts_on_the_cross_section": "In HSE06 the capture releases over three times its relaxation energy, where one vibration gives far too little, and other routes usually take over.", "direct_multiphonon_cross_section_at_300_K_cm²": {"HSE06": 3.4e-23, "DD-r²SCAN": 2.2e-24, "HISS": 2.1e-24, "r²SCAN": 2.5e-21}, "its_range_among_the_hybrids_in_decades": 1.2, "in_HSE06": {"coupling_eV_per_u½Å": 0.026, "coupling_taken_at": "Rh_Si(0)", "Sommerfeld_factor_at_300_K": 1.0, "coefficient_at_300_K_cm³_per_s": 3e-16, "cross_section_cm²": {"150 K": 2.4e-23, "450 K": 8.5e-23}, "its_activation_energy_near_300_K_eV": 0.04}}, "agreement_between_methods": {"the_level_lies": {"in the gap's upper half": "HSE06, DD-r²SCAN, HISS and r²SCAN"}, "the_lower_barrier_on_the_curves_is": {"the electron's": "HSE06, DD-r²SCAN, HISS and r²SCAN"}, "the_electron's_capture_is": {"inverted": "HSE06, DD-r²SCAN, HISS and r²SCAN"}, "the_hole's_capture_is": {"inverted": "HSE06, DD-r²SCAN, HISS and r²SCAN"}, "range_of_λ_among_the_hybrids_as_percent_of_its_mean": 11}, "atoms_in_HSE06": {"orbital_that_takes_the_carrier": "By Löwdin's projections at x = 0.5 and one k-point, which can make like atoms differ, it has 30% on Rh1 (mostly d), 10% on C2 (mostly p), 10% on C1 (mostly p), 9% on C4 (mostly p) and 9% on C3 (mostly p), and 4% on the half of the atoms that is furthest from the defect.", "bonds_and_near_distances_that_change_most_Å_from_+1_to_0": ["C3–Si6 1.902 → 1.863", "C1–Si1 1.902 → 1.863", "Si2–C1 1.902 → 1.863", "Si5–C2 1.902 → 1.863", "Si3–C3 1.902 → 1.863", "C4–Si4 1.902 → 1.863"], "columns": "atom | place at x = 0, in Å from the defect's middle | move to x = 1, in Å | moments at x = 0 and 1, in μB | Bader charges likewise", "nearest_atoms": ["Rh1 | 0.00 0.00 0.00 | 0.00 0.00 0.00 | 0.00 0.40 | 0.58 0.53", "C1 | -1.14 -1.14 1.14 | 0.00 0.00 0.06 | 0.00 0.06 | -2.15 -2.28", "C2 | 1.14 -1.14 -1.14 | 0.00 0.00 -0.06 | 0.00 0.06 | -2.15 -2.28", "C3 | -1.14 1.14 -1.14 | 0.00 0.00 -0.06 | 0.00 0.06 | -2.15 -2.28", "C4 | 1.14 1.14 1.14 | 0.00 0.00 0.06 | 0.00 0.06 | -2.15 -2.28", "Si1 | 0.02 -2.20 2.20 | -0.01 0.01 0.01 | 0.00 0.02 | 2.85 2.86", "Si2 | -2.20 0.02 2.20 | 0.01 -0.01 0.01 | 0.00 0.02 | 2.85 2.86", "Si3 | -2.20 -0.02 -2.20 | 0.01 0.01 -0.01 | 0.00 0.02 | 2.85 2.86", "Si4 | 2.20 -0.02 2.20 | -0.01 0.01 0.01 | 0.00 0.02 | 2.85 2.86", "Si5 | 2.20 0.02 -2.20 | -0.01 -0.01 -0.01 | 0.00 0.02 | 2.85 2.86", "Si6 | 0.02 2.20 -2.20 | -0.01 -0.01 -0.01 | 0.00 0.02 | 2.85 2.86"]}, "curves_in_HSE06": {"columns": "x | Q in u½Å | the cell's energy in eV above its own minimum, of Rh_Si(+1) | of Rh_Si(0). Brackets mark a point that the curve leaves out, as one charge's electrons are changing their state there or before it, and a dash one that wasn't obtained.", "points": ["-3.45 | -2.52 | 2.596 | –", "-2.52 | -1.84 | 1.397 | –", "-1.64 | -1.20 | 0.597 | –", "-0.79 | -0.58 | 0.139 | (0.542)", "0.00 | 0.00 | 0.000 | 0.235", "0.25 | 0.18 | 0.014 | 0.133", "0.50 | 0.36 | 0.056 | 0.059", "0.75 | 0.55 | 0.127 | 0.015", "1.00 | 0.73 | 0.226 | 0.000", "1.77 | 1.29 | 0.708 | 0.143", "2.56 | 1.87 | 1.502 | 0.605", "3.37 | 2.46 | 2.606 | 1.405", "4.21 | 3.07 | 4.082 | 2.605"]}, "host_crystal": {"primitive_cell_Å": ["2.1783 -2.1783 0.0000", "-2.1783 0.0000 -2.1783", "2.1783 2.1783 0.0000"], "supercell_matrix": [[-3, 0, 3], [-3, 0, -3], [-3, -6, -3]], "nearest_image_Å": 13.1, "means_over_directions_in_r²SCAN": {"optical_permittivity": 6.55, "static_permittivity": 9.86, "mean_longitudinal_optical_phonon_meV": 121}, "masses_of_one_band_and_valley_in_HSE06": {"electron": {"density_of_states": 0.32, "harmonic_mean": 0.28}, "hole": {"density_of_states": 1.7, "harmonic_mean": 0.46}}}, "notes_on_the_results": {"notes_with_values_in_HSE06_unless_they_name_another_method": ["In DD-r²SCAN and HISS the carrier changes its orbital on the defect between the minima. The curves keep to one orbital, so barriers beyond that change are less sure."]}, "run_times": ["HSE06 relaxation and search for lower electronic states in our DFT code, 3 runs (216 atoms): 29 to 77 s each on one H100.", "HSE06 in our DFT code: both charges' relaxations, the points of both curves, and the searches for lower electronic states (216 atoms): 366 s on one H100.", "HSE06 relaxation of the perfect supercell, and band edges in the primitive cell, in our DFT code (216 atoms): 14 s on one H200.", "HSE06 electron–phonon couplings with the band edges in our DFT code (216 atoms): 111 s on one H100.", "DD-r²SCAN in our DFT code: both charges' relaxations, the points of both curves, and the searches for lower electronic states (216 atoms): 521 s on one H100.", "DD-r²SCAN relaxation of the perfect supercell, and band edges in the primitive cell, in our DFT code (216 atoms): 15 s on one H100.", "HISS in our DFT code: both charges' relaxations, the points of both curves, and the searches for lower electronic states (216 atoms): 432 s on one H100.", "HISS relaxation of the perfect supercell, and band edges in the primitive cell, in our DFT code (216 atoms): 27 s on one H200.", "r²SCAN in our DFT code: both charges' relaxations, the points of both curves, and the searches for lower electronic states (216 atoms): 2,132 s on 32 vCPUs (AMD EPYC 9755).", "r²SCAN relaxation of the perfect supercell, and band edges in the primitive cell, in our DFT code (216 atoms): 50 s on 32 vCPUs (AMD EPYC 9755)."]}